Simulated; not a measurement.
{"formula": "Ba2SrNbO6", "space_group": "C2/m", "property": "orbital make-up of the electronic states", "method": {"name": "r²SCAN, with Löwdin's projections of the states", "program": "our DFT code", "known_error": "In our tests on 61 crystals, our DFT code and VASP agreed within 0.05 eV on a centre and 1 point on a share nine times in ten, but another choice of orbitals often changes a share by 10 to 60% of itself, and typically moves a centre by 0.1 eV, or by 0.3 for an early metal's d and 0.7 for a metal's p."}, "notes": ["Our DFT code projects the states on free atoms' orbitals, made orthogonal by Löwdin's method, and our own script averages over energy, so counts and shares are approximate.", "A shell's centre is the mean energy of the middle 80% of its filled states, over all its element's atoms, and its marks are the means around their 10% and 90% points. Its count includes its share of the bonds, so a formally empty shell has one too.", "What a shell has below the lowest energy that is counted, as in the 2s bands of N, O and F, is left out, so its count can be short.", "Energies are from the Fermi level, and states are counted down to −12 eV, or −17 for Ba 5p. A shell may have gaps between its marks, so its centre is a mean and needn't be a level. Weight in a distant band can pull a mark far out, and the centre too.", "Densities of states are of both spins, and are converged to about 5%, except beside narrow peaks and in dips. Those at the Fermi level are averaged over about 0.1 eV, so beside a steep edge they take in its tail.", "The rest of the states lies in shells that aren't named, such as most elements' outer s, or in no orbital, as between the atoms. Most metals' empty p shells aren't projected on, so their neighbours' counts and shares take in part of that weight.", "The empty d shells of Ba and Sr are projected on for the shares, and not for the counts.", "The d shells of Ba and Sr are wide enough to take in part of the neighbours' states, so their weight at the Fermi level can be too high.", "These states are calculated without spin–orbit coupling, which would split Ba 5p.", "The remaining notes are on the crystal's structure and ground state.", "r²SCAN can give a metal moments that are too large, or that the real one lacks, and can choose the wrong order."], "caution": "The crystal's structure or ground state is in some doubt; see the notes after the results.", "structure": {"cell": {"a": 10.529, "b": 6.097, "c": 6.206, "beta": 124.59}, "sites": [["Ba", "4i", 0.2456, 0, 0.7343], ["Sr", "2a", 0, 0, 0], ["Nb", "2d", 0, 0.5, 0.5], ["O", "4i", 0.2792, 0, 0.1958], ["O", "8j", 0.0485, 0.2708, 0.3282]], "relaxed_in": "r²SCAN", "starting_structure": "a calculated one from the Alexandria database"}, "values": {"filled_shells": {"Ba 5p": {"electrons_per_atom": 5.9, "centre_eV": -10.59, "lower_mark_eV": -10.8, "upper_mark_eV": -10.1}, "Nb 4d": {"electrons_per_atom": 2.5, "centre_eV": -2.98, "lower_mark_eV": -3.4, "upper_mark_eV": -2.6}, "O 2p": {"electrons_per_atom": 5.1, "centre_eV": -1.48, "lower_mark_eV": -3.1, "upper_mark_eV": -0.3}}, "states_at_the_fermi_level_per_eV_per_atom": 0.62, "mean_states_per_eV_per_atom_in_ranges_from_the_fermi_level": {"−1.5 to 0 eV": 1.2, "−0.3 to 0 eV": 0.8, "0 to 0.3 eV": 0.33, "0 to 1.5 eV": 0.067}, "shares_at_the_fermi_level_percent": {"O 2p": 94, "Ba 5d": 3, "Sr 4d": 1, "the rest": 2}, "states_at_the_fermi_level_per_eV_per_atom_of_its_element": {"Ba 5d": 0.083, "Sr 4d": 0.047, "Nb 4d": 0.01, "O 2p": 0.98}}, "ground_state": {"method": "r²SCAN", "program": "our DFT code", "energy_above_hull_meV_per_atom": 93, "magnetic_order": "ferromagnetic", "kind_of_order_is_decided_in_this_method": false}, "notes_on_the_results": {"notes": ["Within 1.5 eV of the Fermi level the density of states, per eV and atom and averaged over about 0.1 eV, is highest (1.80) at −0.65 eV. It stays above half of that from −1.23 to −0.23 eV. Within 1.5 eV of the Fermi level it is lowest (0.000) at the upper end of that range.", "The remaining notes are on the crystal's structure and ground state.", "The magnetic order is undecided, since the lowest states are too close to rank with confidence.", "The crystal's carriers and moments are those of holes in its anions' p bands. A functional without exact exchange spreads such holes too far, and so can a hybrid on the same symmetric structure. A real crystal would probably trap them, on single anions or in bonds between two, and not be a magnetic metal."]}, "run_times": {"this_property": ["Our DFT code, r²SCAN single point with density of states, 2 runs (10 atoms, 8×8×8 k-mesh, 15×15×15 k-mesh for the density of states, spin-polarised): 1.8 to 1.9 min each on 16 vCPUs (AMD EPYC).", "Of these, the runs added for the analysis of the shells (methods run: r²SCAN) used 28 vCPU-minutes.", "Of these, the runs added for the analysis of the Fermi level (methods run: r²SCAN) used 31 vCPU-minutes.", "A calculation may also rest on runs that weren't added for it."]}}